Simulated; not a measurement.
{"formula": "SrCu2O4", "space_group": "I4_1/a", "property": "point defect", "of": {"defect": "Cu on Sr's site"}, "method": {"name": "r²SCAN supercell at one k-point, searched from several starting structures in PBEsol, relaxed in VASP, given its energies by single points in our DFT code, corrected for its size, and set against HSE06's band edges", "program": "VASP 6.6.1 for the supercells' structures, with our DFT code for their energies, our DFT code for the band edges and the permittivity, and pydefect 0.10.1 for the correction", "known_error": "This sort of defect wasn't checked systematically, but donors' levels deeper than 0.1 eV were 0.4 eV from measured ones on average, and anion vacancies' 0.6 eV; formation energies were 0.5 eV off for Schottky and Frenkel pairs, nearly all in halides, and a like calculation of neutral oxygen vacancies was 0.8 eV off. All those tests but the oxygen vacancies' had VASP's energies for the supercells, and not our DFT code's. The cells weren't relaxed again in our DFT code, which would usually change the energies only slightly."}, "notes": ["Charges from +3 to −1 were calculated, in a supercell of 70 atoms whose images lie 9.5 Å apart. There, at one mean-value k-point, away from Γ, VASP relaxed 18 defect structures with PBEsol, and then, with r²SCAN, the best at each charge that the defect held. A relaxation stops, often at its first step in the second functional, once it is predicted to gain under 4 meV more in the first or 8 meV in the second, and that gain is counted. One that runs out of steps may have up to 50 meV left. The size correction (after Kumagai and Oba) uses a static permittivity of 9.6 to 14.7 by axis.", "The remaining notes are on the crystal's structure and ground state.", "In our tests on oxides and fluorides of Cu or Ag that is beyond divalent, the gap in r²SCAN was typically 45 to 65% narrower than HSE06's, which may itself be too wide."], "caution": "Some of these results are doubtful; see the notes after them.", "values": {"host_band_gap_eV": 2.31, "stable_charges": [1, 0, -1], "further_charges_may_be_stable": true, "transition_levels": [{"charges": "+1/0", "above_valence_band_eV": null, "below_conduction_band_eV": null}, {"charges": "0/-1", "above_valence_band_eV": 1.88, "below_conduction_band_eV": 0.43}], "formation_energy_with_fermi_level_at_valence_band_top_eV": {"+2": 2.04, "+1": null, "0": 2.44, "-1": 4.32}, "formation_energy_with_fermi_level_in_mid_gap_eV": null, "growth_for_these_energies": {"chemical_potentials_from_elements_at_0_K_eV": {"Cu": -0.58, "Sr": -5.26}, "in_equilibrium_with": ["solid CuO from the Materials Project", "solid SrCuO₂ from the Materials Project"]}, "unpaired_electrons": {"+1": 2, "0": 1, "-1": 0}}, "structure": {"origin_choice": 2, "cell": {"a": 5.954, "c": 9.464}, "sites": [["Sr", "4a", 0, 0.25, 0.125], ["Cu", "8d", 0, 0, 0.5], ["O", "16f", 0.1426, 0.0103, 0.3283]], "relaxed_in": "r²SCAN", "starting_structure": "a calculated one, made by putting other elements into a structure from the Materials Project or the Crystallography Open Database and relaxing it with the learned potential PET-OMat"}, "ground_state": {"method": "r²SCAN", "program": "our DFT code", "energy_above_hull_meV_per_atom": 0, "magnetic_order": "none"}, "notes_on_the_results": {"notes": ["Aligned by the mean electrostatic potential, HSE06's valence-band top lies 1.01 eV below r²SCAN's, and its conduction-band bottom 0.33 eV above r²SCAN's, whose gap is 0.97 eV with the supercell's settings. Unless it is said below, a deep level stays put while those edges move, so its depth changes by that edge's shift.", "The formation energies and levels are from single points in our DFT code with r²SCAN, at the same k-point, on the structures that VASP relaxed: the perfect cell's and the defect's at charges of +3, +2, +1, 0 and −1. The elements' energies are our DFT code's too, as the chemical potentials are. The structures, the spins, the orbitals that decide which states count and the relaxation that follows a capture are VASP's. So are r²SCAN's own gap and band edges above.", "It isn't clear whether one of its orbitals shifts with a band edge from r²SCAN to HSE06, which leaves its donor level (between 1.12 and 2.11 eV below the conduction-band bottom) unsettled.", "At a charge of +1, with two unpaired electrons and 38% of the atoms' spin on one Cu, it has 6 O at 2.06 to 2.48 Å, where Sr had 8 O at 2.54 to 2.60 Å (of which 2 O are now 2.82 Å away), and lies 0.4 Å off the site. At a charge of 0, with one unpaired electron and 56% of the atoms' spin on one Cu, it has 6 O at 2.13 to 2.50 Å, where Sr had 8 O at 2.54 to 2.60 Å (of which 2 O are now 2.75 Å away), and lies 0.4 Å off the site. At a charge of −1, it has 6 O at 2.06 to 2.54 Å, where Sr had 8 O at 2.54 to 2.60 Å (of which 2 O are now 2.84 Å away), and lies 0.4 Å off the site.", "By these energies the crystal can't form from O₂ at 1000 K and 1 bar (−1.10 eV for O), so the growth that needs the least of that gas is taken, whether or not it is the best.", "At a charge of 0 the defect can capture a hole from the valence-band top, which frees 1.19 eV. Its luminescence isn't settled, since its level (+1/0) turns on whether one of its orbitals moves with a band edge, which is in doubt, so these numbers are only for information. The atoms then move, by 1.4 amu^½ Å in mass-weighted distance, and give 0.11 eV to phonons, so the emission peaks at 1.08 eV. Of that relaxation, 0.05 eV is the correction for the cell's size, mostly for the ions' polarisation beyond it. The motion and its forces are only those within the cell. They relax too little within the cell for the phonons' energy to be told from noise, but by a classical estimate the band is 0.18 eV wide at half its height at 300 K. As it came, that energy is 34 meV, for a Huang–Rhys factor of 3.3, which is only for information. The two states' parabolas cross 2.6 eV up, which is the classical barrier to capture without light. Any error in HSE06's gap passes into these energies.", "Where Cu has a partly filled d or f shell, its levels are less sure, since r²SCAN misplaces such a shell. At a charge of +2 a state with three unpaired electrons lay lowest in PBEsol, but had some of its charge in a band. So the one that was kept, with one unpaired electron, may be an excited state, and that charge more stable than it seems.", "These numbers aren't settled, and are only for information. With the Fermi level at the valence-band top, the formation energy came out at 1.24 eV at a charge of +1. Counted from the valence-band top, the runs put the level (+1/0) at 1.20 eV. In mid-gap the formation energy came out at 2.40 eV.", "With the Fermi level at the valence-band top, the formation energy is 2.52 eV at a charge of +3. By these runs that charge is never stable, and in a larger cell the defect may not keep it.", "At a charge of +2, where it isn't stable, the last carriers may be the band's own, which only so small a cell holds near the defect. Each charge's spin was chosen at a k-point that splits degenerate levels, and in PBEsol unless another came close there, so a higher one may be the true one. Only the nearest neighbours are listed, so longer bonds may be left out."]}, "run_times": {"this_property": ["Our DFT code, r²SCAN single point (14 atoms, 4×4×4 k-mesh): 5 s on 4 vCPUs (Intel Xeon 6975P-C).", "Our DFT code, HSE06 single point with band energies (14 atoms, 5×5×5 k-mesh, bands at 1 k-point): 53 s on 16 vCPUs (Intel Xeon).", "Our DFT code, r²SCAN single point with band energies (14 atoms, 5×5×5 k-mesh, bands at 4 k-points): 5 s on 4 vCPUs (AMD EPYC).", "Our DFT code, r²SCAN DFPT Γ-point phonons, permittivity and Born charges with their ground state (14 atoms, 128 k-points, further k-points of its own for the field's response): 48 s on 16 vCPUs (Intel Xeon).", "pydefect, finite-size charge corrections, 23 runs: 2 to 3 s each on 4 vCPUs (AMD EPYC), summing to 53 s.", "Our DFT code, r²SCAN single point, 6 runs (70 atoms, 1 k-point): from 39 s to 79 s (spin-polarised, charged cell) on 4 vCPUs (Intel Xeon), summing to 5.5 min.", "Its runs, timed or not, include those on the perfect crystal, and any on an element, but not those behind its hull of competing phases."]}}